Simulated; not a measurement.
{"series": "Selective deposition: a molecule's loss from a layer of each inhibitor on TiN(111), with a full layer of O in the places of the next N, and H on one O in three, by H₂ [hydrogen]", "what_changes": "the inhibitor", "about": "These values are gathered from the members' own records, and the series may have further members that aren't given here. A pair of members is compared in the methods that have both. The methods disagree on it if two put it in opposite orders, each by more than any stated margin, and it's otherwise too close to tell if one is within that margin. Signs are counted likewise. A percentage is null where the mean size is within the margin. Agreement between methods doesn't show that they're right.", "quantities": [{"quantity": "the energy of the fastest reaction's top, from the reactants, in eV", "methods_and_checks": ["Each member is the first loss from one small, full layer, of a molecule from its better-held half (or of the nearest pairs, for a disulfide). A molecule's going back as it came is left out of the losses by heat. Which sorts were searched depends on what lies near those molecules, such as a proton of the face's, so a difference between members may be their packings' doing. A lower path, or another reaction altogether, may exist. Plane-wave PAW DFT on slabs in the DFT code. Learned potentials proposed the structures, r²SCAN+rVV10 converged them, and any other method is a single point on those. Energies have no zero-point terms. The fastest of the searched reactions is taken for each member, by transition-state theory at 250 °C and 10 Pa, so its sort can change along the series. No rate can exceed the gas's collisions with a site. A star marks what is bound to the surface, and an amorphous face is one small patch, whose sites may not be typical. A product can fall back until its by-product leaves, or until a further step uses it up, which is assumed to take a second. An H atom that splits off an arriving molecule on a metal is assumed not to return. This method's transition states missed our check against measurements: r²SCAN+rVV10 put 18 of 19, mostly of small molecules on silicon and metals, lower against the gas than experiments do, and was off by 0.38 eV on average (76% of their mean size, or 3.7 decades in a rate at 250 °C), and rev-vdW-DF2 by 0.30 eV (59%). A second check judged r²SCAN+rVV10's mean errors by pass marks that we fixed beforehand. Its measurements are mostly of small molecules, and its desorptions mostly of weakly bound ones, near 200 K. The 55 free-energy barriers to desorption from metals were 22% off, mostly too high, which passes, but is no better than guessing one value for all (rev-vdW-DF2 was 30% off, mostly too low, and misses). Without Au and Ag r²SCAN+rVV10's error is 32%, which would miss. The 31 on bare oxides and graphite were 18% off, which passes (rev-vdW-DF2 was 29% off, and misses). The 20 prefactors of desorption were 1.5 decades off, mostly too high, which only just passes, but is no better than guessing one value for all. The 16 free-energy barriers to a first reaction on metals were 26% off, mostly too low, which misses (rev-vdW-DF2 was 26% off, mostly too low, and misses). The 14 free-energy barriers to a layer's decomposition on metals were 51% off, mostly too high, which misses, and is no better than guessing one value for all (rev-vdW-DF2 was 50% off, and misses). The worst was four times too high, in a perfect layer that left its fragments no free site, and 3 more layers gave no value. The 10 chances that a precursor reacts at a collision were 4.2 decades off, too high in 8, which misses, and is no better than guessing one value for all (rev-vdW-DF2 was 4.0 decades off, too high in 8, and misses). About half of those references are our estimates from the dose that saturates a face, whereas the calculation is for its best site. The 12 chances that H₂ or CH₄ reacts at a collision with a metal were 1.6 decades off, too high in 12, which passes (rev-vdW-DF2 was 1.0 decades off, too high in 10, and passes). The 43 full layers' densities were 27% off, which misses. On metals the outcome was right for 42 of 43 molecules that react on heating, and 18 of 27 that leave whole, which misses. Another 5 of its slowest cases hadn't ended. No rate was checked for a precursor of Mo, Ru or Hf, on a native oxide, or for any precursor on a layer. These are calculated steps on ideal slabs, and no forecast of whether or where a film grows, even where the methods agree. A rule that we built on such steps called 22 of 50 published cases of selective deposition rightly (44%), where always saying “no selectivity” gets 25. Our oxidised TiN ends in a closed, ordered layer, in which each O is bonded to three Ti, with no terminal OH or open Ti. In r²SCAN+rVV10 at 250 °C, eight inhibitors reacted 3 to 26 decades more slowly on it than on our amorphous TiO₂, so a real, disordered oxide on TiN may be far more reactive."], "members": [{"member": "Si(nPr)(OMe)₃ [trimethoxy(propyl)silane]", "note": "C₅H₁₃O₃Si* + H₂ → C₅H₁₄O₃Si + H*. Its cell is the wider one.", "r²SCAN+rVV10": 2.39, "rev-vdW-DF2": 2.38, "optB88-vdW": 2.43}, {"member": "hexyne [3-hexyne]", "note": "C₆H₁₁* + H₂ → C₆H₁₂ + H*. Another proposed path, which might be lower, came to nothing in DFT. Its cell is the wider one. The layer is crowded, in that its weakest molecule gains up to 0.3 eV less than a lone one in r²SCAN+rVV10. Any one molecule's loss can relieve that, so a fast loss may only thin the layer. The C₆H₁₂O that leaves is the enol. The ketone wasn't searched, and may leave sooner.", "r²SCAN+rVV10": 1.31, "rev-vdW-DF2": 1.43, "optB88-vdW": 1.4}], "agreement": {"margin": 0.03, "all methods": {"on_each_member's_sign": {"agree": 2, "disagree": 0}, "on_each_pair's_order": {"agree": 1, "disagree": 0}}, "rev-vdW-DF2 against r²SCAN+rVV10": {"on_each_member's_sign": {"agree": 2, "disagree": 0}, "on_each_pair's_order": {"agree": 1, "disagree": 0}, "mean_difference": 0.055, "mean_absolute_difference_as_percent_of_the_mean_size": 3.5, "mean_absolute_difference_in_changes_between_members_as_percent_of_their_mean_size": 12.0}, "optB88-vdW against r²SCAN+rVV10": {"on_each_member's_sign": {"agree": 2, "disagree": 0}, "on_each_pair's_order": {"agree": 1, "disagree": 0}, "mean_difference": 0.065, "mean_absolute_difference_as_percent_of_the_mean_size": 3.5, "mean_absolute_difference_in_changes_between_members_as_percent_of_their_mean_size": 4.6}}}, {"quantity": "the fastest reaction's barrier from the bound molecule, in eV", "methods_and_checks": ["Each member is the first loss from one small, full layer, of a molecule from its better-held half (or of the nearest pairs, for a disulfide). A molecule's going back as it came is left out of the losses by heat. Which sorts were searched depends on what lies near those molecules, such as a proton of the face's, so a difference between members may be their packings' doing. A lower path, or another reaction altogether, may exist. Plane-wave PAW DFT on slabs in the DFT code. Learned potentials proposed the structures, r²SCAN+rVV10 converged them, and any other method is a single point on those. Energies have no zero-point terms. The fastest of the searched reactions is taken for each member, by transition-state theory at 250 °C and 10 Pa, so its sort can change along the series. No rate can exceed the gas's collisions with a site. A star marks what is bound to the surface, and an amorphous face is one small patch, whose sites may not be typical. A product can fall back until its by-product leaves, or until a further step uses it up, which is assumed to take a second. An H atom that splits off an arriving molecule on a metal is assumed not to return. This method's transition states missed our check against measurements: r²SCAN+rVV10 put 18 of 19, mostly of small molecules on silicon and metals, lower against the gas than experiments do, and was off by 0.38 eV on average (76% of their mean size, or 3.7 decades in a rate at 250 °C), and rev-vdW-DF2 by 0.30 eV (59%). A second check judged r²SCAN+rVV10's mean errors by pass marks that we fixed beforehand. Its measurements are mostly of small molecules, and its desorptions mostly of weakly bound ones, near 200 K. The 55 free-energy barriers to desorption from metals were 22% off, mostly too high, which passes, but is no better than guessing one value for all (rev-vdW-DF2 was 30% off, mostly too low, and misses). Without Au and Ag r²SCAN+rVV10's error is 32%, which would miss. The 31 on bare oxides and graphite were 18% off, which passes (rev-vdW-DF2 was 29% off, and misses). The 20 prefactors of desorption were 1.5 decades off, mostly too high, which only just passes, but is no better than guessing one value for all. The 16 free-energy barriers to a first reaction on metals were 26% off, mostly too low, which misses (rev-vdW-DF2 was 26% off, mostly too low, and misses). The 14 free-energy barriers to a layer's decomposition on metals were 51% off, mostly too high, which misses, and is no better than guessing one value for all (rev-vdW-DF2 was 50% off, and misses). The worst was four times too high, in a perfect layer that left its fragments no free site, and 3 more layers gave no value. The 10 chances that a precursor reacts at a collision were 4.2 decades off, too high in 8, which misses, and is no better than guessing one value for all (rev-vdW-DF2 was 4.0 decades off, too high in 8, and misses). About half of those references are our estimates from the dose that saturates a face, whereas the calculation is for its best site. The 12 chances that H₂ or CH₄ reacts at a collision with a metal were 1.6 decades off, too high in 12, which passes (rev-vdW-DF2 was 1.0 decades off, too high in 10, and passes). The 43 full layers' densities were 27% off, which misses. On metals the outcome was right for 42 of 43 molecules that react on heating, and 18 of 27 that leave whole, which misses. Another 5 of its slowest cases hadn't ended. No rate was checked for a precursor of Mo, Ru or Hf, on a native oxide, or for any precursor on a layer. These are calculated steps on ideal slabs, and no forecast of whether or where a film grows, even where the methods agree. A rule that we built on such steps called 22 of 50 published cases of selective deposition rightly (44%), where always saying “no selectivity” gets 25. Our oxidised TiN ends in a closed, ordered layer, in which each O is bonded to three Ti, with no terminal OH or open Ti. In r²SCAN+rVV10 at 250 °C, eight inhibitors reacted 3 to 26 decades more slowly on it than on our amorphous TiO₂, so a real, disordered oxide on TiN may be far more reactive."], "members": [{"member": "Si(nPr)(OMe)₃ [trimethoxy(propyl)silane]", "note": "C₅H₁₃O₃Si* + H₂ → C₅H₁₄O₃Si + H*. Its cell is the wider one.", "r²SCAN+rVV10": 2.51, "rev-vdW-DF2": 2.49, "optB88-vdW": 2.58}, {"member": "hexyne [3-hexyne]", "note": "C₆H₁₁* + H₂ → C₆H₁₂ + H*. Another proposed path, which might be lower, came to nothing in DFT. Its cell is the wider one. The layer is crowded, in that its weakest molecule gains up to 0.3 eV less than a lone one in r²SCAN+rVV10. Any one molecule's loss can relieve that, so a fast loss may only thin the layer. The C₆H₁₂O that leaves is the enol. The ketone wasn't searched, and may leave sooner.", "r²SCAN+rVV10": 1.38, "rev-vdW-DF2": 1.48, "optB88-vdW": 1.49}], "agreement": {"margin": 0.03, "all methods": {"on_each_member's_sign": {"agree": 2, "disagree": 0}, "on_each_pair's_order": {"agree": 1, "disagree": 0}}, "rev-vdW-DF2 against r²SCAN+rVV10": {"on_each_member's_sign": {"agree": 2, "disagree": 0}, "on_each_pair's_order": {"agree": 1, "disagree": 0}, "mean_difference": 0.04, "mean_absolute_difference_as_percent_of_the_mean_size": 3.1, "mean_absolute_difference_in_changes_between_members_as_percent_of_their_mean_size": 10.6}, "optB88-vdW against r²SCAN+rVV10": {"on_each_member's_sign": {"agree": 2, "disagree": 0}, "on_each_pair's_order": {"agree": 1, "disagree": 0}, "mean_difference": 0.09, "mean_absolute_difference_as_percent_of_the_mean_size": 4.6, "mean_absolute_difference_in_changes_between_members_as_percent_of_their_mean_size": 3.5}}}, {"quantity": "the fastest reaction's effective free-energy barrier G at 250 °C and 10 Pa, in eV, such that its rate for a site is (kT/h) exp(−G/kT)", "methods_and_checks": ["Each member is the first loss from one small, full layer, of a molecule from its better-held half (or of the nearest pairs, for a disulfide). A molecule's going back as it came is left out of the losses by heat. Which sorts were searched depends on what lies near those molecules, such as a proton of the face's, so a difference between members may be their packings' doing. A lower path, or another reaction altogether, may exist. Plane-wave PAW DFT on slabs in the DFT code. Learned potentials proposed the structures, r²SCAN+rVV10 converged them, and any other method is a single point on those. Energies have no zero-point terms. The fastest of the searched reactions is taken for each member, by transition-state theory at 250 °C and 10 Pa, so its sort can change along the series. No rate can exceed the gas's collisions with a site. A star marks what is bound to the surface, and an amorphous face is one small patch, whose sites may not be typical. A product can fall back until its by-product leaves, or until a further step uses it up, which is assumed to take a second. An H atom that splits off an arriving molecule on a metal is assumed not to return. This method's transition states missed our check against measurements: r²SCAN+rVV10 put 18 of 19, mostly of small molecules on silicon and metals, lower against the gas than experiments do, and was off by 0.38 eV on average (76% of their mean size, or 3.7 decades in a rate at 250 °C), and rev-vdW-DF2 by 0.30 eV (59%). A second check judged r²SCAN+rVV10's mean errors by pass marks that we fixed beforehand. Its measurements are mostly of small molecules, and its desorptions mostly of weakly bound ones, near 200 K. The 55 free-energy barriers to desorption from metals were 22% off, mostly too high, which passes, but is no better than guessing one value for all (rev-vdW-DF2 was 30% off, mostly too low, and misses). Without Au and Ag r²SCAN+rVV10's error is 32%, which would miss. The 31 on bare oxides and graphite were 18% off, which passes (rev-vdW-DF2 was 29% off, and misses). The 20 prefactors of desorption were 1.5 decades off, mostly too high, which only just passes, but is no better than guessing one value for all. The 16 free-energy barriers to a first reaction on metals were 26% off, mostly too low, which misses (rev-vdW-DF2 was 26% off, mostly too low, and misses). The 14 free-energy barriers to a layer's decomposition on metals were 51% off, mostly too high, which misses, and is no better than guessing one value for all (rev-vdW-DF2 was 50% off, and misses). The worst was four times too high, in a perfect layer that left its fragments no free site, and 3 more layers gave no value. The 10 chances that a precursor reacts at a collision were 4.2 decades off, too high in 8, which misses, and is no better than guessing one value for all (rev-vdW-DF2 was 4.0 decades off, too high in 8, and misses). About half of those references are our estimates from the dose that saturates a face, whereas the calculation is for its best site. The 12 chances that H₂ or CH₄ reacts at a collision with a metal were 1.6 decades off, too high in 12, which passes (rev-vdW-DF2 was 1.0 decades off, too high in 10, and passes). The 43 full layers' densities were 27% off, which misses. On metals the outcome was right for 42 of 43 molecules that react on heating, and 18 of 27 that leave whole, which misses. Another 5 of its slowest cases hadn't ended. No rate was checked for a precursor of Mo, Ru or Hf, on a native oxide, or for any precursor on a layer. These are calculated steps on ideal slabs, and no forecast of whether or where a film grows, even where the methods agree. A rule that we built on such steps called 22 of 50 published cases of selective deposition rightly (44%), where always saying “no selectivity” gets 25. Our oxidised TiN ends in a closed, ordered layer, in which each O is bonded to three Ti, with no terminal OH or open Ti. In r²SCAN+rVV10 at 250 °C, eight inhibitors reacted 3 to 26 decades more slowly on it than on our amorphous TiO₂, so a real, disordered oxide on TiN may be far more reactive."], "members": [{"member": "Si(nPr)(OMe)₃ [trimethoxy(propyl)silane]", "note": "C₅H₁₃O₃Si* + H₂ → C₅H₁₄O₃Si + H*. In r²SCAN+rVV10 that rate is 10^-21.2 s⁻¹. Its cell is the wider one.", "r²SCAN+rVV10": 3.55, "rev-vdW-DF2": 3.54, "optB88-vdW": 3.59}, {"member": "hexyne [3-hexyne]", "note": "C₆H₁₁* + H₂ → C₆H₁₂ + H*. Another proposed path, which might be lower, came to nothing in DFT. In r²SCAN+rVV10 that rate is 10^-6.8 s⁻¹. Its cell is the wider one. The layer is crowded, in that its weakest molecule gains up to 0.3 eV less than a lone one in r²SCAN+rVV10. Any one molecule's loss can relieve that, so a fast loss may only thin the layer. The C₆H₁₂O that leaves is the enol. The ketone wasn't searched, and may leave sooner.", "rev-vdW-DF2": 2.18, "optB88-vdW": 2.15}]}]}